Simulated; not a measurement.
{"formula": "BaNiUSe3", "space_group": "Cmcm", "property": "magnetic ground state among collinear orders", "method": {"name": "r²SCAN+rVV10", "program": "dft", "known_error": "On compounds of Ce, Yb and the actinides in our tests, it told rightly whether a magnet has a net moment or is an antiferromagnet in 29 of 41, and gave moments to 30 of 43 that have no magnetic order. Its competing phases and elements may have used any of our builds. Put on one zero, their energies agreed within 0.13 meV per atom in nine of ten, but about one magnetic run in fifty ended in another state."}, "notes": ["The moments are spins alone, and a site's is that within a sphere whose radius is about 0.4 of its atom's shortest bond.", "A label such as Se1 counts that element's sites, in the structure's order.", "The values with spin–orbit coupling rest on a further run, with no atom moved and the spins started along c. All the others leave it out. A small change in an actinide's spin doesn't show that the coupling matters little.", "A partly filled 5f shell has several states in r²SCAN, and a calculation can end in one that is up to 0.1 eV per atom above the lowest, with another gap and another ranking of the magnetic orders.", "The moments on uranium are the spins alone, without the orbital moment, which opposes the spin and is usually as large or larger. The real moments on uranium, and their order, may be quite different, or they may vanish.", "r²SCAN puts the filled 5f levels of uranium too high and the empty ones too low, so the real gap may be much wider than r²SCAN's."], "caution": "Some of these results are doubtful; see the notes after them.", "values": {"magnetic_order": "ferrimagnetic", "kind_of_order_is_decided_in_this_method": false, "net_moment_μB_per_formula_unit": 2.0, "magnetisation_T": 0.15, "site_moments_μB": {"Ni": -0.39, "U": 2.17, "Se1": -0.05, "Se2": -0.04}, "with_spin_orbit": {"sizes_of_spin_moments_μB": {"Ni": 0.36, "U": 2.03}, "net_spin_moment_μB_per_formula_unit": 1.91}, "without_it_on_the_same_k_points": {"sizes_of_spin_moments_μB": {"Ni": 0.39, "U": 2.17}, "net_spin_moment_μB_per_formula_unit": 2.0}}, "structure": {"cell": {"a": 4.098, "b": 13.947, "c": 10.558}, "sites": [["Ba", "4c", 0, 0.2578, 0.25], ["Ni", "4c", 0, 0.5305, 0.25], ["U", "4a", 0, 0, 0], ["Se", "4c", 0, 0.9353, 0.25], ["Se", "8f", 0, 0.3642, 0.5684]], "relaxed_in": "r²SCAN+rVV10", "starting_structure": "a calculated one from the Alexandria database"}, "ground_state": {"method": "r²SCAN+rVV10", "program": "dft", "energy_above_hull_meV_per_atom": 35}, "notes_on_the_results": {"notes": ["By their coarse meshes of k-points, the list's energies can be several meV off.", "The magnetic order is undecided, since the lowest states are too close to rank with confidence. One of them has opposed spins and no net moment, and the values are for another. The pairs that Se bridges at over 140° are U–Se–U at 5.28 Å (142°), all parallel.", "This is the lowest state found from 14 collinear starts. The list's distances and energies, per U, are from rougher runs with fewer k-points, on the structure relaxed from parallel spins. Some spins of a parallel start turned over by themselves, so there is no relaxed parallel state to compare with. The gap depends on the order: in r²SCAN+rVV10 and on the same k-points, another state, with opposed spins and no net moment, has a gap that is 0.14 eV wider. The list leaves out further states, from +24 up."]}}